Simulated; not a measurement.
{"material": "A stack of WS₂, MoS₂ and WS₂, from the bottom, stacked as AbA BcB AbA", "series": ["A stack of WS₂, MoS₂ and WS₂, from the bottom: the stacking changes"], "method": "Plane-wave PAW DFT in VASP, with static nuclei and a dipole correction, for a free-standing stack. It's relaxed in r²SCAN+rVV10 at 380 eV and 12×12 k-points, and again in each of rev-vdW-DF2, optB86b-vdW and LDA, on that method's own lattice. The layers are strained to one lattice, at which their tensions cancel, so there is no moiré. HSE06-D3(BJ) gives single points on the r²SCAN+rVV10 structures, at 350 eV and 9×9 k-points. Levels are generalised Kohn–Sham ones, on the mesh and the lines of symmetry, or for HSE06 on its mesh and at the main method's edges and valleys. Spin–orbit coupling is left out unless it's named, and starts with spin were tried in r²SCAN+rVV10. Each layer's type of structure is assumed, and it may never have been made in that form. The stacking is chosen, and keeps its threefold symmetry. It needn't be the lowest. The FFT grids are set by hand, so that compared runs share them, and VASP warns wherever one is under its accurate size.", "definitions": "A stacking's letters are its planes' sites from the bottom, with capitals for the anions and a space between layers. Two layers are parallel if the sites run the same way from the first plane of each to its second. The binding energy is against the layers alone on the same lattice, per area of one interface, and a spacing is between the facing planes of atoms. The potential's step is the electrostatic potential in the vacuum above less that below, and so is positive where the dipole points up. An electron's vacuum level is that much higher below than above. The polarisation is the dipole per area, which is ε₀ times the step. The moved electrons are those that cross the middle of a gap as the layers are put together.", "known_errors": ["Against measurements, r²SCAN+rVV10's mean absolute error, as a share of their mean, is 16% for the steps of BN's and four dichalcogenides' parallel stacks of 2 to 6 layers (chiefly Wang et al., arXiv:2108.07659, and Cao et al., arXiv:2407.20303; 14 values, mostly too low; 18% in changes between like cases, with 13 of 16 the right way; mark met); 0.3% for hexagonal layers' lattice constants, against their bulk crystals' (11 values, mostly too high; 2.2% in changes between like cases, with 53 of 53 the right way; mark met); 1.6% for the distances between layers' middles, against their bulk crystals' (13 values, mostly too high; 3.4% in changes between like cases, with 67 of 67 the right way; mark met). The marks are our own, and were set beforehand.", "r²SCAN+rVV10's steps are 10% off measured ones in bilayers and 20% in thicker stacks, for BN and dichalcogenides. It puts MoS₂'s above those of WS₂, MoSe₂ and WSe₂, where the one study of all four puts it lowest.", "The LDA has no long-range dispersion. Its binding energies in an early sample of bilayers differ from r²SCAN+rVV10's by 34% (144 cases, mostly below, and 50% at worst).", "Band edges and gaps weren't checked against measurements. These methods' gaps, HSE06's included, are usually under a free layer's quasiparticle gap."], "layers": [{"layer": "WS₂", "structure": "trigonal prismatic (H)", "r²SCAN+rVV10": {"own_lattice_constant_A": 3.173, "strain_percent": -0.02, "size_of_its_own_step_V": 0.0}}, {"layer": "MoS₂", "structure": "trigonal prismatic (H)", "r²SCAN+rVV10": {"own_lattice_constant_A": 3.171, "strain_percent": 0.05, "size_of_its_own_step_V": 0.0}}], "each_layer_against_the_one_below": ["parallel", "parallel"], "lattice_constant_A": {"r²SCAN+rVV10": 3.173, "rev-vdW-DF2": 3.168, "optB86b-vdW": 3.166, "LDA": 3.127}, "binding_energy_meV_per_A2": {"r²SCAN+rVV10": 22.08, "LDA": 12.57}, "spacings_from_the_bottom_A": {"r²SCAN+rVV10": [3.117, 3.117], "rev-vdW-DF2": [3.03, 3.03], "optB86b-vdW": [3.051, 3.051], "LDA": [2.91, 2.91]}, "potential's_step_mV": {"r²SCAN+rVV10": 0.0, "rev-vdW-DF2": 0.0, "optB86b-vdW": 0.0, "LDA": 0.0, "HSE06-D3(BJ)": 0.0}, "methods_agree_on_its_sign": "too small to tell", "polarisation_pC_per_m": {"r²SCAN+rVV10": 0.0, "rev-vdW-DF2": 0.0, "optB86b-vdW": 0.0, "LDA": 0.0, "HSE06-D3(BJ)": 0.0}, "electrons_moved_up_across_each_gap_1e12_per_cm2": {"r²SCAN+rVV10": [2.59, -2.59]}, "gap_eV": {"r²SCAN+rVV10": 1.145, "rev-vdW-DF2": 1.121, "rev-vdW-DF2 with spin–orbit coupling": 1.083, "optB86b-vdW": 1.147, "LDA": 1.051, "HSE06": 1.529}, "valence_and_conduction_edges_against_the_vacuum_above_eV": {"r²SCAN+rVV10": [-5.461, -4.316], "rev-vdW-DF2": [-5.466, -4.345], "rev-vdW-DF2 with spin–orbit coupling": [-5.462, -4.378], "optB86b-vdW": [-5.442, -4.295], "LDA": [-5.356, -4.306], "HSE06": [-5.691, -4.162]}, "their_places": {"r²SCAN+rVV10": ["Γ, with 24%, 53% and 24% on the layers from the bottom", "K, with 0%, 100% and 0% on the layers from the bottom"], "rev-vdW-DF2 with spin–orbit coupling": ["Γ, with 23%, 55% and 23% on the layers from the bottom", "0.53 of the way from Γ to K, with 24%, 52% and 24% on the layers from the bottom"], "HSE06": ["Γ, with 25%, 50% and 25% on the layers from the bottom", "K, with 0%, 100% and 0% on the layers from the bottom"]}, "r²SCAN+rVV10_structure": {"cell_A": [[2.7476, -1.5863, 0.0], [2.7476, 1.5863, 0.0], [0.0, 0.0, 30.0]], "fractional_positions": {"S": "0.0000 0.0000 0.2398; 0.0000 0.0000 0.3442; 0.3333 0.3333 0.4481; 0.3333 0.3333 0.5519; 0.0000 0.0000 0.6558; 0.0000 0.0000 0.7602", "W": "0.3333 0.3333 0.2920; 0.3333 0.3333 0.7080", "Mo": "0.6667 0.6667 0.5000"}}, "run_times": ["r²SCAN+rVV10 relaxation in VASP, 8 runs (3 atoms): 62 to 117 s each on 8 vCPUs (AMD EPYC, Intel Xeon).", "r²SCAN+rVV10 relaxation in VASP, 5 runs (3 to 9 atoms): 91 to 203 s each on 16 vCPUs (AMD EPYC).", "r²SCAN+rVV10 single point and bands in VASP (9 atoms): 295 s on 16 vCPUs (AMD EPYC).", "rev-vdW-DF2 relaxation in VASP, 11 runs (3 to 9 atoms): 29 to 222 s each on 8 vCPUs (AMD EPYC, Intel Xeon).", "rev-vdW-DF2 single point and bands in VASP (9 atoms): 85 s on 16 vCPUs (AMD EPYC).", "rev-vdW-DF2 single point and bands with spin–orbit coupling in VASP (9 atoms): 342 s on 32 vCPUs (AMD EPYC).", "optB86b-vdW relaxation in VASP, 11 runs (3 to 9 atoms): 37 to 142 s each on 8 vCPUs (AMD EPYC, Intel Xeon).", "optB86b-vdW single point and bands in VASP (9 atoms): 98 s on 16 vCPUs (AMD EPYC).", "LDA relaxation in VASP, 11 runs (3 to 9 atoms): 23 to 146 s each on 8 vCPUs (AMD EPYC).", "LDA single point and bands in VASP (9 atoms): 84 s on 16 vCPUs (AMD EPYC).", "r²SCAN+rVV10 single points with spin in VASP (9 atoms): 578 s on 16 vCPUs (AMD EPYC).", "r²SCAN+rVV10 single points of the layers, together and alone, in VASP (9 atoms): 308 s on 16 vCPUs (AMD EPYC).", "HSE06-D3(BJ) single point in VASP (9 atoms): 2,019 s on 32 vCPUs (AMD EPYC)."]}